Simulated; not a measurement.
{"formula": "KNa2PuI6", "space_group": "R3", "property": "magnetic ordering temperature, exchange couplings and magnons", "method": {"name": "r²SCAN+U (U = 1 eV on Pu) fit to collinear orders' energies, with a classical Monte Carlo", "program": "The DFT code and UppASD 6.0.2", "known_error": "Our tests had too few crystals with such spins to give its error."}, "notes": ["These values belong to the calculated collinear order, which may well not be the real one, and another order would have others.", "The couplings are from the energies of collinear orders, with the relaxed crystal held. 10 runs were made, in cells of up to 40 atoms. The k-meshes have 8 to 18 points. The order's distortion, which is averaged out of the structure, is left out of these runs too. It lowers the calculated order, so the model can understate that order's stability and its ordering temperature.", "The remaining notes are on the crystal's structure and ground state.", "r²SCAN+U can choose the wrong magnetic order, or give one to a crystal that really has none."], "caution": "Some of these results are doubtful; see the notes after them.", "values": {"curie_temperature_K": null}, "structure": {"cell": {"a": 8.129, "c": 22.453}, "sites": [["K", "3a", 0, 0, 0], ["Na", "3a", 0, 0, 0.189], ["Na", "3a", 0, 0, 0.7002], ["Pu", "3a", 0, 0, 0.5126], ["I", "9b", 0.0117, 0.3362, 0.1052], ["I", "9b", 0.0556, 0.7051, 0.2668]], "relaxed_in": "r²SCAN+U (U = 1 eV on Pu)", "starting_structure": "a calculated one from the Alexandria database"}, "ground_state": {"method": "r²SCAN+U", "program": "dft", "energy_above_hull_meV_per_atom": 19, "magnetic_order": "ferromagnetic", "kind_of_order_is_decided_in_this_method": false}, "notes_on_the_results": {"notes": ["The fit is too poor for any of the figures below to be given as a value. Such a misfit comes from couplings of more than two spins, from orbitals that are filled differently in different orders, or from longer couplings than could be fitted.", "They are fitted to E = −Σ J e·e over pairs of unit vectors, so a positive J favours parallel spins. There are 2 couplings, out to 8.8 Å, which take in those of longer bonds. Of the couplings, 1 is too small to tell from none, and taken as none. The fit misses the energies by 0.01 meV per spin, where those energies span 0.03 meV per spin. The spins are Pu 5.0 μB, by the orders' net moments. Spin–orbit coupling is left out, and the functional describes the f moments of Pu badly, so what follows may be far from the truth.", "No coupling reaches 0.01 meV, so its spins are as good as free, and there are no values.", "The remaining notes are on the crystal's structure and ground state.", "The ground state's moments on plutonium are the spins alone, without the orbital moments that spin–orbit coupling brings. The real moments on plutonium, and their order, may be quite different, or they may vanish.", "The magnetic order is undecided, since the lowest states are too close to rank with confidence. The spins lie 8.1 Å or more apart and hardly couple, so they would be paramagnetic at all but the lowest temperatures.", "The gap depends on the order: in r²SCAN+U and on the same k-points, another state, with opposed spins and no net moment, has a gap that is 0.08 eV wider.", "An order of the f orbitals shifts atoms by up to 0.02 Å, which is averaged out in the structure that is given."]}, "run_times": {"this_property": ["r²SCAN+U single point, 8 runs (spin-polarised): from 48 s (20 atoms, 12 k-points) to 8.6 min (40 atoms, 8 k-points) on 16 vCPUs (Intel Xeon), summing to 32 min.", "r²SCAN+U single point, 2 runs (20 atoms, 16 k-points, spin-polarised): 96 s to 3.1 min each on 4 vCPUs (AMD EPYC).", "Together these used 8.9 vCPU-hours."]}}